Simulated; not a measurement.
{"formula": "VPd3Pt3", "space_group": "P6_3/m", "property": "magnetic ground state among collinear orders", "method": {"name": "r²SCAN", "program": "dft", "known_error": "On metals of V to Ni other than oxides and halides in our tests, it told rightly whether a magnet has a net moment or is an antiferromagnet in 82 of 96, made strong magnets' net moments 14% too large on average, and gave moments to 13 of 22 that have no magnetic order. Its competing phases and elements may have used any of our builds. Put on one zero, their energies agreed within 0.13 meV per atom in nine of ten, but about one magnetic run in fifty ended in another state."}, "notes": ["The values leave out spin–orbit coupling.", "This is the lowest state found from eight collinear starts."], "values": {"magnetic_order": "none", "kind_of_order_is_decided_in_this_method": true, "net_moment_μB_per_formula_unit": 0.0}, "structure": {"cell": {"a": 7.288, "c": 4.481}, "sites": [["V", "2c", "1/3", "2/3", 0.25], ["Pd", "6h", 0.0575, 0.2456, 0.25], ["Pt", "6h", 0.4776, 0.3824, 0.25]], "relaxed_in": "r²SCAN", "starting_structure": "a calculated one from the Alexandria database"}, "ground_state": {"method": "r²SCAN", "program": "dft", "energy_above_hull_meV_per_atom": 27}}